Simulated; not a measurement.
{"formula": "TlCaZnBr5", "space_group": "C2/c", "property": "orbital make-up of the electronic states", "method": {"name": "r²SCAN+rVV10, with Löwdin's projections of the states", "program": "our DFT code", "known_error": "In our tests on 61 crystals, our DFT code and VASP agreed within 0.05 eV on a centre and 1 point on a share nine times in ten, but another choice of orbitals often changes a share by 10 to 60% of itself, and typically moves a centre by 0.1 eV, or by 0.3 for an early metal's d and 0.7 for a metal's p."}, "notes": ["Our DFT code projects the states on free atoms' orbitals, made orthogonal by Löwdin's method, and our own script averages over energy, so counts and shares are approximate.", "A shell's centre is the mean energy of the middle 80% of its filled states, over all its element's atoms, and its marks are the means around their 10% and 90% points. Its count includes its share of the bonds, so a formally empty shell has one too.", "In our tests against measurement (in arXiv:1505.05245 and arXiv:2007.11150), r²SCAN put the d states of Zn and Cd 1.6 to 3.2 eV too high.", "Energies are from the valence-band top, and states are counted down to −17 eV. A shell may have gaps between its marks, so its centre is a mean and needn't be a level. Weight in a distant band can pull a mark far out, and the centre too.", "The shares of the highest filled and the lowest empty state are means over any states that are degenerate with them. Those within 0.3 eV can differ, since a flatter band nearby can outweigh that state.", "The rest of the states lies in shells that aren't named, such as most elements' outer s, or in no orbital, as between the atoms. Most metals' empty p shells aren't projected on, so their neighbours' counts and shares take in part of that weight.", "The empty d shell of Ca is projected on for the shares, and not for the counts.", "The d shell of Ca is wide enough to take in part of the neighbours' states, so its weight in the filled states can be too high.", "These states are calculated without spin–orbit coupling, which would split Br 4p and Tl 6p.", "The remaining notes are on the crystal's structure and ground state.", "Without spin–orbit coupling, the gap in r²SCAN+rVV10 of a halide of Tl or Pb is typically about 10% too narrow.", "With spin–orbit coupling a gap in r²SCAN+rVV10 is usually too narrow, so it needn't be nearer the real one than the gap without."], "values": {"filled_shells": {"Tl 6s": {"electrons_per_atom": 2.0, "centre_eV": -3.03, "lower_mark_eV": -4.2, "upper_mark_eV": -0.1}, "Tl 6p": {"electrons_per_atom": 0.8, "centre_eV": null, "lower_mark_eV": null, "upper_mark_eV": -1.0}, "Zn 3d": {"electrons_per_atom": 10.0, "centre_eV": -5.56, "lower_mark_eV": -5.7, "upper_mark_eV": -4.9}, "Br 4p": {"electrons_per_atom": 5.6, "centre_eV": -1.41, "lower_mark_eV": -3.1, "upper_mark_eV": -0.5}}, "shares_within_0.3_eV_of_the_valence_band_top_percent": {"Br 4p": 74, "Tl 6s": 23, "Ca 3d": 2, "Zn 3d": 1, "the rest": 1}, "shares_within_0.3_eV_of_the_conduction_band_bottom_percent": {"Tl 6p": 51, "Br 4p": 8, "Ca 3d": 8, "the rest": 32}, "shares_of_the_highest_filled_state_percent": {"Br 4p": 72, "Tl 6s": 27, "the rest": 1}, "shares_of_the_lowest_empty_state_percent": {"Tl 6p": 50, "Ca 3d": 8, "Br 4p": 6, "Tl 6s": 1, "the rest": 36}}, "structure": {"cell": {"a": 9.256, "b": 12.333, "c": 9.996, "beta": 113.13}, "sites": [["Tl", "4e", 0, 0.3528, 0.25], ["Ca", "4a", 0, 0, 0], ["Zn", "4e", 0, 0.6824, 0.25], ["Br", "4e", 0, 0.0947, 0.25], ["Br", "8f", 0.1266, 0.2111, 0.6254], ["Br", "8f", 0.1786, 0.4276, 0.947]], "relaxed_in": "r²SCAN+rVV10", "starting_structure": "a calculated one from the Alexandria database"}, "ground_state": {"method": "r²SCAN+rVV10", "program": "our DFT code", "energy_above_hull_meV_per_atom": 34, "magnetic_order": "none"}, "notes_on_the_results": {"notes": ["Part of Tl 6p lies far down, among the s bands, which pull its lower mark down to −13.8 eV, and can pull its centre too, which comes out at −3.97 eV, so neither is given as a value."]}, "run_times": {"this_property": ["Our DFT code, r²SCAN+rVV10 single point with density of states, 2 runs (16 atoms, 48 k-points, 384-point k-mesh for the density of states): 51 to 98 s each on 16 vCPUs (Intel Xeon).", "Of these, the runs added for the analysis of the shells (methods run: r²SCAN+rVV10) used 14 vCPU-minutes.", "Of these, the runs added for the analysis of the band edges (methods run: r²SCAN+rVV10) used 26 vCPU-minutes.", "A calculation may also rest on runs that weren't added for it."]}}